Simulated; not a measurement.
{"conductor": "OsSi (CsCl type)", "space_group": "Pm-3m (221)", "shape": "a free-standing wire along [100]", "atoms_in_the_bare_cut's_repeat": "Os8Si8", "nominal_diameter_nm_at_r²SCAN's_lattice": 0.94, "series": ["The wires of OsSi (CsCl type) along [100]"], "about": "The ballistic conductance counts the channels that are open along the current, with the atoms at rest. It's the most that this perfect periodic structure could pass, with ideal contacts, and isn't a resistivity: a real line conducts far less once it's longer than a mean free path, and roughness can scatter its surface's states most.", "method": "Plane-wave PAW DFT in VASP, in r²SCAN, PBEsol, RPBE and PBEsol+SOC, at 450 eV, with the datasets Si and Os, about 11 Å of vacuum and no dipole correction. The structure is r²SCAN's, and in PBEsol and RPBE it's scaled evenly to that method's own bulk volume, without being relaxed again. PBEsol+SOC adds spin–orbit coupling to PBEsol's converged potential, without further self-consistency. The self-consistent run, which gives the work function, has a Gaussian smearing of 0.06 eV, and k-points that span 60 Å or more. In its fixed potential we took the bands and their slopes at 66 k-points in r²SCAN, on a mesh that is 3 times as fine near the Fermi level. Our own script then continued each level linearly across its cell of that mesh, found the chemical potential at 300 K, and averaged the number of open channels over the electrons' energies. The bulk's values are calculated likewise, along the same direction. The nominal diameter and cross-section are those of a cylinder that holds the conductor's atoms at the bulk's mean volume for an atom. The excess energy is at 0 K, over as much of the bulk crystal as its atoms make. 1 fΩ m² is 10⁻¹⁵ Ω m², and one quantum is 77.5 µS.", "structure_found_by": "Of the round cuts of about this diameter through the crystal, we took the one that breaks the fewest bonds for its girth and keeps near the formula, by a count of bonds and not by DFT. It keeps r²SCAN's bulk lattice along its axis, in the shortest repeat. PBEsol relaxed all its atoms, both as cut and from a shaken start with no symmetry. The shaken one ended no lower, to within 6 meV, so r²SCAN then relaxed the other. Longer repeats and other packings weren't searched, so it needn't be the lowest form, and a real wire might reconstruct or break up. r²SCAN's relaxation has 0.1 eV of smearing, and k-points that span 80 Å or more. With those it also tried a start with parallel moments and one with mixed signs. The cell is 0.008 eV lower with moments, so it was relaxed again with them, and the other methods start from those. Each method's final run also started from larger moments, whose state is taken, with no further relaxation, if it's over 3 meV lower. r²SCAN was also searched again with its final run's settings, from parallel and mixed moments, and the lowest settled state is taken if it's over 3 meV lower, in that method alone and with no further relaxation. Another magnetic order may be lower still.", "tests": "Our sums gave free electrons' exact conductance within 1% in one, two and three dimensions, but they can miscount at a node or a small gap, usually upwards, unless the mesh there is very fine. Several metals' bulk conductances are within about 1% of those that a second code, our DFT code, gave by another method, and CoSi's and CuAl2's within 3%. A finer mesh moved most tested bulks' by at most about 1%. In six wires, of Cu, Ru, Mo, NiAl, CoSi and NbAs, a cutoff of 600 eV, 5 Å more vacuum or denser k-points in the self-consistent run moved r²SCAN's conductance by at most 1.3%, its excess energy by 0.2% and its work function by 0.09 eV (2%). Two other settings matter more. ", "lab_check": "The conductance hasn't been checked against measurements. The work functions missed our check, on 24 clean faces of ten elements, in films of 1.5 nm or more, against Derry, Kern and Worth's recommended values (as arXiv:1902.07811 quotes them). On average r²SCAN's were 0.28 eV (5.9%) off, PBEsol's 0.20 eV (4.2%) and RPBE's 0.41 eV (8.7%), mostly too low, where our mark was 5%. Their changes between faces were 38 to 43% off, against a mark of 35%, though about 89% had the right sign.", "doubts": ["Some of these results are doubtful; see the notes after them."], "results": {"r²SCAN": {"ballistic_conductance_along": {"[100]": {"in_quanta_of_2e2_over_h": 7.97, "per_area_of_the_cross_section_per_fOhm_m2": 0.894, "the_bulk's_per_fOhm_m2": 0.434, "over_the_bulk's": 2.06, "quanta_with_the_chemical_potential_shifted_by_eV": {"-0.2": 8.47, "-0.1": 7.81, "+0.1": 9.07, "+0.2": 8.97}, "percent_in_the_up_spin": 46, "conductivity_over_the_bulk's_if_all_states_had_one_lifetime": 0.943}}, "density_of_states_at_the_chemical_potential_per_eV_and_atom_of_the_conductor": 0.508, "the_bulk's_density_of_states": 0.127, "work_function_eV": 4.67, "excess_energy_eV_per_atom": 0.83, "excess_energy_per_nominal_surface_J_m2": 2.45, "moments_in_the_atoms'_spheres_muB": {"least": -0.01, "most": 0.13, "sum": 0.8}}, "PBEsol": {"lengths_scaled_by": 0.9995, "ballistic_conductance_along": {"[100]": {"in_quanta_of_2e2_over_h": 8.72, "per_area_of_the_cross_section_per_fOhm_m2": 0.978, "the_bulk's_per_fOhm_m2": 0.445, "over_the_bulk's": 2.2, "quanta_with_the_chemical_potential_shifted_by_eV": {"-0.2": 8.82, "-0.1": 8.82, "+0.1": 9.29, "+0.2": 9.22}, "conductivity_over_the_bulk's_if_all_states_had_one_lifetime": 0.857}}, "density_of_states_at_the_chemical_potential_per_eV_and_atom_of_the_conductor": 0.709, "the_bulk's_density_of_states": 0.135, "work_function_eV": 4.72, "excess_energy_eV_per_atom": 0.895, "excess_energy_per_nominal_surface_J_m2": 2.65, "moments_in_the_atoms'_spheres_muB": "none"}, "RPBE": {"lengths_scaled_by": 1.0104, "ballistic_conductance_along": {"[100]": {"in_quanta_of_2e2_over_h": 8.95, "per_area_of_the_cross_section_per_fOhm_m2": 0.982, "the_bulk's_per_fOhm_m2": 0.456, "over_the_bulk's": 2.15, "quanta_with_the_chemical_potential_shifted_by_eV": {"-0.2": 8.51, "-0.1": 8.6, "+0.1": 8.9, "+0.2": 9.65}, "conductivity_over_the_bulk's_if_all_states_had_one_lifetime": 0.798}}, "density_of_states_at_the_chemical_potential_per_eV_and_atom_of_the_conductor": 0.788, "the_bulk's_density_of_states": 0.145, "work_function_eV": 4.55, "excess_energy_eV_per_atom": 0.719, "excess_energy_per_nominal_surface_J_m2": 2.08, "moments_in_the_atoms'_spheres_muB": "none"}, "PBEsol+SOC": {"lengths_scaled_by": 0.9995, "ballistic_conductance_along": {"[100]": {"in_quanta_of_2e2_over_h": 7.48, "per_area_of_the_cross_section_per_fOhm_m2": 0.839, "the_bulk's_per_fOhm_m2": 0.355, "over_the_bulk's": 2.36, "quanta_with_the_chemical_potential_shifted_by_eV": {"-0.2": 7.79, "-0.1": 7.87, "+0.1": 6.11, "+0.2": 7.14}, "conductivity_over_the_bulk's_if_all_states_had_one_lifetime": 0.879}}, "density_of_states_at_the_chemical_potential_per_eV_and_atom_of_the_conductor": 0.763, "the_bulk's_density_of_states": 0.122}}, "agreement_on_the_conductance_per_area": {"[100]": {"range_across_methods_as_percent_of_their_mean": 16, "it_is": "above the bulk's in every method"}}, "inside_the_wire": {"about": "In r²SCAN. The shares of the conductance along [100] weigh each state by its projections on the atoms' spheres, which favour d orbitals.", "a_bond_joins_atoms_of_the_ideal_cut_within_A": 3.05, "percent_of_the_bulk's_bonds_lost": 27, "mean_change_in_a_bond's_length_percent": -1.4, "widest_distance_across_between_nuclei_A": 8.4, "percent_of_atoms_that_lost_a_bond": 75, "percent_of_the_conductance_on_those": 80}, "structure_in_r²SCAN": {"repeat_A": [[2.9396, 0.0, 0.0]], "currents'_directions": {"[100]": [1.0, 0.0, 0.0]}, "atoms_A": [["Os", 0.0, 4.95, 7.169], ["Si", 1.47, 6.415, 8.574], ["Si", 1.47, 3.485, 8.574], ["Os", 0.0, 4.95, 9.978], ["Si", 1.47, 6.458, 5.56], ["Si", 1.47, 3.442, 5.56], ["Os", 0.0, 7.762, 7.08], ["Os", 0.0, 2.138, 7.08], ["Os", 0.0, 7.762, 10.067], ["Os", 0.0, 2.138, 10.067], ["Si", 1.47, 6.458, 11.587], ["Si", 1.47, 3.442, 11.587], ["Os", 0.0, 4.95, 4.375], ["Si", 1.47, 9.053, 8.574], ["Si", 1.47, 0.847, 8.574], ["Os", 0.0, 4.95, 12.772]], "their_moments_muB": [0.04, 0.0, 0.0, 0.04, 0.0, 0.0, 0.12, 0.12, 0.12, 0.12, 0.0, 0.0, 0.08, -0.01, -0.01, 0.08]}, "notes_on_the_results": {"doubts": ["It has moments in r²SCAN, unlike the bulk in these runs. r²SCAN tends to overestimate a metal's moments, so they may be too large or spurious.", "The methods differ by over half on the largest moment, which is part of their spread.", "Its moments gain only 8 meV, on few k-points, and weren't checked on denser ones, which removed some such gains in other wires."]}, "run_times": ["r²SCAN relaxation of a bulk crystal, in VASP, 2 runs (2 atoms): 11 to 23 s each on 16 vCPUs (AMD EPYC, Intel Xeon).", "r²SCAN bands of a bulk crystal, in VASP (2 atoms): 184 s on 16 vCPUs (Intel Xeon).", "PBEsol relaxation of a bulk crystal, in VASP, 2 runs (2 atoms): 5 to 8 s each on 16 vCPUs (AMD EPYC).", "PBEsol bands of a bulk crystal, in VASP (2 atoms): 75 s on 16 vCPUs (AMD EPYC).", "RPBE relaxation of a bulk crystal, in VASP, 2 runs (2 atoms): 6 to 12 s each on 16 vCPUs (AMD EPYC).", "RPBE bands of a bulk crystal, in VASP (2 atoms): 102 s on 16 vCPUs (AMD EPYC).", "PBEsol bands with spin–orbit coupling of a bulk crystal, in VASP (2 atoms): 356 s on 16 vCPUs (AMD EPYC).", "PBEsol relaxation of a wire, in VASP, 2 runs (16 atoms): 120 to 209 s each on 32 vCPUs (AMD EPYC, Intel Xeon).", "r²SCAN relaxation of a wire, in VASP, 2 runs (16 atoms): 362 to 637 s each on 32 vCPUs (AMD EPYC, Intel Xeon).", "r²SCAN single point of a wire, in VASP, 5 runs (16 atoms): 226 to 1,042 s each on 32 vCPUs (AMD EPYC).", "r²SCAN bands of a wire, in VASP (16 atoms): 1,291 s on 32 vCPUs (AMD EPYC).", "r²SCAN single point of a bulk crystal, in VASP (2 atoms): 52 s on 16 vCPUs (AMD EPYC).", "PBEsol bands of a wire, in VASP (16 atoms): 551 s on 32 vCPUs (AMD EPYC).", "PBEsol single point of a wire, in VASP (16 atoms): 127 s on 32 vCPUs (Intel Xeon).", "PBEsol single point of a bulk crystal, in VASP (2 atoms): 23 s on 16 vCPUs (AMD EPYC).", "RPBE bands of a wire, in VASP (16 atoms): 874 s on 32 vCPUs (AMD EPYC).", "RPBE single point of a wire, in VASP (16 atoms): 150 s on 32 vCPUs (Intel Xeon).", "RPBE single point of a bulk crystal, in VASP (2 atoms): 30 s on 16 vCPUs (AMD EPYC).", "PBEsol bands with spin–orbit coupling of a wire, in VASP (16 atoms): 1,187 s on 32 vCPUs (Intel Xeon)."]}